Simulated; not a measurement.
{"film": "amorphous In–Ga–Zn oxide (In:Ga:Zn = 1:1:2)", "defect": "one added H", "method": "Plane-wave PAW DFT in VASP 6.6.1, with the potentials In_d, Ga_d_GW, Zn, O and H, at 450 eV, in a periodic amorphous cell of about 72 metal atoms, made self-consistent at the one k-point (¼, ¼, ¼). Each run begins with a rough one in PBEsol, which in a charged cell gives a BRMIX warning, as it starts from neutral atoms. Every run is a single point at a structure that r²SCAN relaxed in our DFT code, in a cell that a learned potential had quenched. A defect's structure is a minimum from a search about one site. It needn't be the lowest there, nor its charge the stable one. The cell has one defect for about 100 O, and a uniform background cancels any charge. Its O are matched to the perfect film's by the least movement, which also names any vacant site, and a distance from the defect is from the nearest of that site and its H. r²SCAN and LAK are meta-GGAs, and HSE06 is a screened hybrid. A quadrupole coupling, as NMR sees it, is C_Q = eQV_zz/h, where V_zz is the largest principal value in size of the electric field gradient at the nucleus, with the atoms at rest and no spin. η is that tensor's asymmetry, from 0 to 1, and near 1 the sign of C_Q means little. Q is 2.85783 for ²H, −25.58 for ¹⁷O, 772 for ¹¹⁵In, 107 for ⁷¹Ga and 122 for ⁶⁷Zn, in mb (Pyykkö, Mol. Phys. 116, 1328, 2018), the last good to 8%. The cores are frozen, so their polarisation is left out. The atoms described are any H, any hydroxyl's O, the nearest metal to any H on metal and, where electrons are trapped, the nearby metal or pair of metals whose spheres gain most s electrons in r²SCAN. Beside an H, those must also match the metals that hold the electrons in our DFT code. If that leaves no O or no metal, the most changed one is added, which is that within 4 Å whose 1s level the defect moves most, up or down. In, Ga and Zn count as bonded to O within 2.65, 2.35 and 2.5 Å, and to H within 2.45, 2.2 and 2.25, and H to O within 1.3.", "film's_making": "The film is modelled by 8 cubic, periodic and stoichiometric cells of 162 atoms, with no surface and no hydrogen of their own. A learned potential cooled each from a melt, at 30 K/ps from 1,900 to 700 K, at no pressure. Most compositions were cooled more slowly, but those like this one then tend to crystallise. r²SCAN relaxed the cells to zero pressure, though a cube keeps a shear stress of about 1 GPa, and aged them: it put a vacancy (neutral, and +2) or a proton at each O, or a hydride beside each metal atom, relaxed, undid that and relaxed again, and kept any form that was over 0.04 eV lower with no O–O or metal–metal bond. A wider search can still find lower ones. A sputtered or ALD film isn't made so, and its structure may differ.", "known_errors": "Against PySCF's r²SCAN with all electrons in 11 small molecules, the gradients at In, Ga and Zn were on average 10 to 12% too small with the usual potentials, and 2 to 4% with semicore ones, which free the next s and p shells. With either they were about 4% too small at O, and 3% too large at H. In four cells of amorphous InGaZnO₄, semicore potentials raised In's by 10%, Ga's by 9% and Zn's by 4%. No value here is corrected for that. In five defects' cells with the usual potentials, a cutoff of 600 eV or four k-points moved an element's in r²SCAN by under 1% on average. No larger cell was tried, and no second code has repeated a film.", "lab_check": "Against seven measured couplings of Zn, Ga and O in crystalline oxides and hydroxides, r²SCAN's median miss was 20%, which misses our bar of 15%, LAK's 20% and HSE06's 18%. r²SCAN's were 20 to 26% too small at three Ga, 43% at the one Zn, and up to 17% too large at three O. With semicore potentials, which we tried afterwards, its median miss was 18%. We found none at In or H, or in a film.", "series": "Quadrupole couplings: added H atoms in amorphous In–Ga–Zn oxide (In:Ga:Zn = 1:1:2)", "cell": {"name": "cell 2, site 153", "atoms_with_no_defect": "In18 Ga18 Zn36 O90", "side_Å": 12.79, "film's_density_g/cm³": 5.67}, "charge": "−1", "hydrogen_is": "a hydroxyl", "atoms_within_4_Å_of_the_defect_or_described_below,_by_their_numbers_in_this_cell,_xyz_in_Å": "H 162: 0.00 0.00 0.00; O 123: -0.45 0.73 0.51; O 76: 0.37 -1.55 -0.39; In 13: -2.43 -0.23 0.56; In 14: 1.17 -1.68 1.54; Zn 38: 0.88 1.82 1.65; O 153: 1.65 0.18 -2.16; Zn 63: -1.24 2.41 -0.52; O 128: -2.25 0.76 -1.42; In 8: -0.38 0.69 -2.74; O 84: 2.61 1.13 0.42; O 157: 1.48 0.13 2.67; Zn 59: 1.83 -1.83 -1.68; O 90: -2.30 -2.26 0.47; In 10: -0.98 -2.96 -1.17; Ga 27: 2.84 1.43 -1.38; O 130: 0.27 3.44 0.29; O 95: -1.13 -1.16 -3.16; O 82: -2.39 0.13 2.63; O 134: -0.37 2.75 -2.43; O 112: -0.32 -2.17 2.96; O 87: -2.40 2.96 1.06; Zn 65: 3.12 -3.29 0.74", "about_this_form": ["Its H is bonded as at charge +1, and metals nearby trap the two further electrons. Except in Ga-rich films with no In, such forms nearly always lie over their site's form at +1 in HSE06, even with the Fermi level at the conduction edge."], "nuclei": [{"nucleus": "²H of atom 162", "is": "a hydroxyl's H", "neighbours_(and_how_many_O_each_metal_has)": "nearest O at 0.995 and 1.64 Å; its O has Zn at 2.06 Å (5 O), Zn at 2.12 Å (5 O), In at 2.20 Å (5 O)", "C_Q_MHz": {"r²SCAN": 0.2, "LAK": 0.197, "HSE06": 0.2}, "η": {"r²SCAN": 0.06, "LAK": 0.06, "HSE06": 0.06}}, {"nucleus": "¹⁷O of atom 123", "is": "a hydroxyl's O", "neighbours_(and_how_many_O_each_metal_has)": "Zn at 2.06 Å (5 O), Zn at 2.12 Å (5 O), In at 2.20 Å (5 O); H at 0.995 Å", "from_the_defect_Å": 1.0, "in_the_perfect_film": "In at 2.12 Å (6 O), Zn at 2.14 Å (5 O), In at 2.16 Å (5 O), Zn at 2.17 Å (5 O)", "moved_from_there_Å": 0.27, "in_the_perfect_film_in_r²SCAN": {"C_Q_MHz": 3.8, "η": 0.41}, "C_Q_MHz": {"r²SCAN": -4.5, "LAK": -4.78, "HSE06": -4.5}, "η": {"r²SCAN": 0.74, "LAK": 0.64, "HSE06": 0.78}}, {"nucleus": "¹¹⁵In of atom 14", "is": "a metal with a share of the trapped electrons", "neighbours": "O at 2.09, 2.12 and 2.15 Å; nearest metal Zn at 2.65 Å", "from_the_defect_Å": 2.56, "in_the_perfect_film": "O at 2.06, 2.10, 2.12, 2.28, 2.38 and 2.49 Å; nearest metal Zn at 2.93 Å", "moved_from_there_Å": 0.87, "s_electrons_gained_in_r²SCAN": 0.18, "in_the_perfect_film_in_r²SCAN": {"C_Q_MHz": 390, "η": 0.67}, "C_Q_MHz": {"r²SCAN": 267, "LAK": 272, "HSE06": 285}, "η": {"r²SCAN": 0.48, "LAK": 0.58, "HSE06": 0.55}}, {"nucleus": "⁶⁷Zn of atom 65", "is": "a metal with a share of the trapped electrons", "neighbours": "O at 1.91, 1.98 and 2.08 Å; nearest metal Zn at 2.61 Å", "from_the_defect_Å": 4.59, "in_the_perfect_film": "O at 1.88, 1.97, 1.99 and 2.07 Å; nearest metal Zn at 2.87 Å", "moved_from_there_Å": 0.57, "s_electrons_gained_in_r²SCAN": 0.04, "in_the_perfect_film_in_r²SCAN": {"C_Q_MHz": 23.1, "η": 0.75}, "C_Q_MHz": {"r²SCAN": 21.5, "LAK": 21.3, "HSE06": 21.5}, "η": {"r²SCAN": 0.29, "LAK": 0.31, "HSE06": 0.33}}], "other_atoms_within_4_Å": {"columns": "the atom (and its neighbours), its distance from the defect in Å, C_Q in MHz in the perfect film in r²SCAN, the same here in r²SCAN, LAK and HSE06, and η here in r²SCAN", "rows": ["O 76 (In2Zn, was In2Zn2) 1.64 -2.88 -3.38 -3.16 -3.55 0.51", "In 13 (5 O) 2.51 121 147 147 157 0.62", "Zn 38 (5 O) 2.61 21.1 14.6 15.2 15.0 0.69", "O 153 (InGaZn2) 2.72 2.45 2.30 2.23 2.36 0.48", "Zn 63 (5 O) 2.76 21.6 20.2 20.7 20.6 0.42", "O 128 (In2GaZn) 2.77 2.84 2.72 2.58 2.90 0.93", "In 8 (5 O) 2.85 -311 -341 -338 -363 0.80", "O 84 (Ga2Zn, was InGa2) 2.88 4.55 -4.55 -4.31 -4.77 0.95", "O 157 (InGaZn) 3.05 -3.79 4.23 3.98 4.39 0.52", "Zn 59 (4 O, was 5 O) 3.08 6.7 13.7 14.1 14.0 0.49", "O 90 (In2Zn) 3.26 6.29 6.49 6.09 6.73 0.11", "In 10 (5 O) 3.33 -108 -220 -218 -233 0.12", "Ga 27 (4 O) 3.46 -12.6 13.1 13.1 13.9 0.70", "O 130 (GaZn3) 3.46 1.96 -2.34 -2.17 -2.44 0.55", "O 95 (InZn2) 3.55 -2.50 -1.98 -1.75 -2.18 0.10", "O 82 (InGaZn) 3.56 4.74 4.75 4.42 4.92 0.60", "O 134 (InZn3) 3.68 4.45 4.63 4.34 4.84 0.21", "O 112 (InGaZn, was InGaZn2) 3.69 4.15 4.56 4.23 4.72 0.24", "O 87 (InGaZn2) 3.95 2.65 2.77 2.63 2.81 0.67"]}, "run_times": ["r²SCAN ground state, with core levels and field gradients, in VASP, 2 runs (162 to 163 atoms): 608 to 686 s each on 16 vCPUs (AMD EPYC, Intel Xeon).", "LAK ground state, with core levels and field gradients, in VASP (163 atoms): 1,102 s on 16 vCPUs (AMD EPYC).", "HSE06 ground state, with core levels and field gradients, in VASP (163 atoms): 4,223 s on 16 vCPUs (Intel Xeon)."]}